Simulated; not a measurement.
{"formula": "Zn2NpO2(PO4)2", "space_group": "C2/m", "property": "magnetic ground state among collinear orders", "method": {"name": "r²SCAN+U (U = 1 eV on Np)", "program": "dft", "known_error": "Our tests don't give its error for the magnetic order of a compound of Np or Pu, and it can choose the wrong order, or give one to a crystal that really has none."}, "notes": ["The moments are spins alone, and a site's is that within a sphere whose radius is about 0.4 of its atom's shortest bond.", "A label such as O1 counts that element's sites, in the structure's order.", "The values with spin–orbit coupling rest on a further run, with no atom moved and the spins started along c. All the others leave it out. A small change in an actinide's spin doesn't show that the coupling matters little.", "The moments on neptunium are the spins alone, without the orbital moment, which opposes the spin and is usually as large or larger. The real moments on neptunium, and their order, may be quite different, or they may vanish.", "With spin–orbit coupling a gap in r²SCAN+U is usually too narrow, so it needn't be nearer the real one than the gap without."], "caution": "Some of these results are doubtful; see the notes after them.", "values": {"magnetic_order": "ferromagnetic", "kind_of_order_is_decided_in_this_method": false, "net_moment_μB_per_formula_unit": 1.0, "magnetisation_T": 0.061, "site_moments_μB": {"Np": 0.86, "O1": -0.04}, "with_spin_orbit": {"sizes_of_spin_moments_μB": {"Np": 0.79}, "net_spin_moment_μB_per_formula_unit": 0.93}, "without_it_on_the_same_k_points": {"sizes_of_spin_moments_μB": {"Np": 0.86}, "net_spin_moment_μB_per_formula_unit": 1.0}, "list_of_orders": [{"order": "spins opposed in all of the Np–Np pairs at 5.13 Å, all at 5.70 Å and half at 7.53 Å", "energy_meV_per_magnetic_atom": -0.2}, {"order": "spins opposed in none of the Np–Np pairs at 5.13 Å, all at 5.70 Å and half at 7.53 Å", "energy_meV_per_magnetic_atom": -0.2}, {"order": "spins opposed in all of the Np–Np pairs at 5.13 Å, none at 5.70 Å and none at 7.53 Å", "energy_meV_per_magnetic_atom": -0.1}, {"order": "spins opposed in none of the Np–Np pairs at 5.13 Å, none at 5.70 Å and all at 7.53 Å", "energy_meV_per_magnetic_atom": 0.0}, {"order": "parallel spins", "energy_meV_per_magnetic_atom": 0}]}, "structure": {"cell": {"a": 13.935, "b": 5.699, "c": 5.129, "beta": 110.62}, "sites": [["Zn", "4e", 0.25, 0.25, 0], ["Np", "2a", 0, 0, 0], ["P", "4i", 0.3649, 0, 0.614], ["O", "4i", 0.1172, 0, 0.9131], ["O", "4i", 0.2861, 0, 0.7635], ["O", "4i", 0.3099, 0, 0.2961], ["O", "8j", 0.0683, 0.2794, 0.3048]], "relaxed_in": "r²SCAN+U (U = 1 eV on Np)", "starting_structure": "a guess, made by putting other elements into another crystal's structure, and relaxing or resizing it with learned potentials"}, "ground_state": {"method": "r²SCAN+U", "program": "dft", "energy_above_hull_meV_per_atom": 0}, "notes_on_the_results": {"notes": ["By their coarse meshes of k-points, the list's energies can be several meV off.", "The lowest orders that were compared lie within 1 meV per magnetic atom of each other, so in this method the crystal would order only below about 10 K, if at all, unless other pairs of spins couple more strongly.", "The crystal's relaxation began in space group C2 with 15 atoms in the primitive cell, and ended within 0.03 Å of the higher symmetry of space group C2/m.", "The magnetic order is undecided, since the lowest states are too close to rank with confidence. One of them has opposed spins and no net moment, and the values are for another.", "No state is clearly lower than this one, of those found from seven collinear starts. The list's distances and energies, per Np, are from rougher runs with fewer k-points, on the structure relaxed from parallel spins. With the two compared states relaxed and with the full k-points, the best other state lies 0.2 meV per Np lower. That is so slight that parallel spins are shown by convention. The gap depends on the order: in r²SCAN+U and on the same k-points, another state, with opposed spins and no net moment, has a gap that is 0.14 eV wider. The list leaves out further states, from 0.0 up.", "The electrons with a U may settle in several states, and this is the lowest that a search found in this cell."]}}